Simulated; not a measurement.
{"formula": "CdCO3", "space_group": "R-3c", "property": "relaxed structure and ground state", "method": {"name": "optB86b-vdW", "program": "VASP 6.6.1", "in_general": "The crystal is relaxed with density functional theory in VASP, a plane-wave PAW code, using optB86b-vdW, a nonlocal van der Waals functional, with spin. DFT starts from a learned potential's guess (PET-MAD or PET-OMat) where that lies near the starting structure, and from the starting structure too where the guess goes far. A few collinear magnetic orders are tried wherever a moment survives, and the relaxation keeps the starting symmetry unless such an order lowers it. All this is at 0 K, for perfectly ordered crystals, without zero-point energy, spin–orbit coupling or a Hubbard U. VASP gives the energies, forces and stresses, and our own optimiser moves the atoms and the cell, with the stress corrected for the finite cutoff."}, "values": {"volume_Å3_per_atom": 11.56, "density_g_per_cm3": 4.95, "formation_energy_eV_per_atom": -1.458, "band_gap_eV": 2.83, "least_direct_gap_eV": 3.75, "magnetic_order": "none"}, "structure": {"cell": {"a": 4.974, "c": 16.186}, "sites": [["Cd", "6b", 0, 0, 0], ["C", "6a", 0, 0, 0.25], ["O", "18e", 0.2604, 0, 0.25]], "relaxed_in": "optB86b-vdW", "starting_structure": "a measured one from the Crystallography Open Database", "before_relaxation": {"space_group": "R-3c", "cell": {"a": 4.92, "c": 16.298}, "sites": [["Cd", "6b", 0, 0, 0], ["C", "6a", 0, 0, 0.25], ["O", "18e", 0.2614, 0, 0.25]]}}, "measured": ["Measured at an unlisted temperature: a = 4.920 Å and c = 16.298 Å (American Mineralogist 46, 1283, 1961; COD 9000100). The relaxed volume is 1.5% larger. In the measured cell, the relaxed fractional coordinates put every atom within 0.01 Å of its measured place."], "notes_on_the_results": {"notes": ["Relaxed CdCO₃: space group R-3c, 10 atoms in the primitive cell, 11.56 Å³ per atom, 4.95 g/cm³", "Neighbours: Cd has 6 O at 2.30 Å [CdO₆ octahedron]. C has 3 O at 1.30 Å. O has 1 C at 1.30 Å and 2 Cd at 2.30 Å. The shortest Cd–Cd distance is 3.94 Å.", "Formation energy: −1.458 eV per atom, from hcp Cd (space group P6_3/mmc), graphite (space group P6_3/mmc) and O₂ molecules.", "Magnetism: no moments survive from a start with parallel spins.", "Band gap (optB86b-vdW): 2.83 eV, indirect, from the zone-boundary point k = (0, 0.5, 1) to Γ. The least direct gap is 3.75 eV, at Γ. Here k is in the reciprocal axes of the conventional cell."]}, "run_times": {"this_calculation": ["VASP, optB86b-vdW single point, 2 runs (10 atoms): 28 s (50 k-points, spin-polarised, light settings) and 52 s (196 k-points) on 16 vCPUs.", "The learned potential PET-OMat, finite-difference Hessian to precondition DFT's relaxation (10 atoms): 5 s on 4 vCPUs (AMD EPYC).", "VASP, optB86b-vdW relaxation (10 atoms, 50 k-points, 3 steps): 78 s on 16 vCPUs (AMD EPYC).", "VASP, optB86b-vdW single point with band energies (10 atoms, 108 k-points, bands at 130 k-points): 74 s on 16 vCPUs (AMD EPYC).", "Together these used 62 vCPU-minutes."]}}